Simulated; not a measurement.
{"formula": "LiBaSbS3", "space_group": "Pbam", "property": "orbital make-up of the electronic states", "method": {"name": "r²SCAN+rVV10, with Löwdin's projections of the states", "program": "our DFT code", "known_error": "In our tests on 61 crystals, our DFT code and VASP agreed within 0.05 eV on a centre and 1 point on a share nine times in ten, but another choice of orbitals often changes a share by 10 to 60% of itself, and typically moves a centre by 0.1 eV, or by 0.3 for an early metal's d and 0.7 for a metal's p."}, "notes": ["Our DFT code projects the states on free atoms' orbitals, made orthogonal by Löwdin's method, and our own script averages over energy, so counts and shares are approximate.", "A shell's centre is the mean energy of the middle 80% of its filled states, over all its element's atoms, and its marks are the means around their 10% and 90% points. Its count includes its share of the bonds, so a formally empty shell has one too.", "Energies are from the valence-band top, and states are counted down to −17 eV. A shell may have gaps between its marks, so its centre is a mean and needn't be a level. Weight in a distant band can pull a mark far out, and the centre too.", "The shares of the highest filled and the lowest empty state are means over any states that are degenerate with them. Those within 0.3 eV can differ, since a flatter band nearby can outweigh that state.", "The rest of the states lies in shells that aren't named, such as most elements' outer s, or in no orbital, as between the atoms. Most metals' empty p shells aren't projected on, so their neighbours' counts and shares take in part of that weight.", "The empty d shell of Ba is projected on for the shares, and not for the counts.", "The d shell of Ba is wide enough to take in part of the neighbours' states, so its weight in the filled states can be too high.", "These states are calculated without spin–orbit coupling, which would split Ba 5p and Sb 5p.", "The remaining notes are on the crystal's structure and ground state.", "The gap in r²SCAN+rVV10 is typically 20 to 30% too narrow, by our tests."], "values": {"filled_shells": {"Ba 5p": {"electrons_per_atom": 6.0, "centre_eV": -11.96, "lower_mark_eV": -12.8, "upper_mark_eV": -11.2}, "Sb 5s": {"electrons_per_atom": 1.7, "centre_eV": -8.17, "lower_mark_eV": -13.3, "upper_mark_eV": -1.8}, "Sb 5p": {"electrons_per_atom": 2.6, "centre_eV": null, "lower_mark_eV": null, "upper_mark_eV": -0.8}, "S 3p": {"electrons_per_atom": 5.0, "centre_eV": -1.74, "lower_mark_eV": -4.0, "upper_mark_eV": -0.5}}, "shares_within_0.3_eV_of_the_valence_band_top_percent": {"S 3p": 74, "Sb 5p": 14, "Sb 5s": 8, "Ba 5d": 1, "the rest": 3}, "shares_within_0.3_eV_of_the_conduction_band_bottom_percent": {"Sb 5p": 42, "S 3p": 21, "Ba 5d": 19, "Sb 5s": 6, "the rest": 12}, "shares_of_the_highest_filled_state_percent": {"S 3p": 73, "Sb 5p": 13, "Sb 5s": 10, "Ba 5d": 1, "the rest": 3}, "shares_of_the_lowest_empty_state_percent": {"Sb 5p": 39, "Ba 5d": 22, "S 3p": 21, "Sb 5s": 7, "the rest": 11}}, "structure": {"cell": {"a": 11.675, "b": 12.204, "c": 8.768}, "sites": [["Li", "8i", 0.2347, 0.1873, 0.245], ["Ba", "4g", 0.0057, 0.3331, 0], ["Ba", "4h", 0.1736, 0.9796, 0.5], ["Sb", "4g", 0.1995, 0.9655, 0], ["Sb", "4h", 0.0016, 0.2873, 0.5], ["S", "4g", 0.236, 0.7683, 0], ["S", "4h", 0.2084, 0.7254, 0.5], ["S", "8i", 0.0259, 0.1568, 0.2906], ["S", "8i", 0.1656, 0.5066, 0.205]], "relaxed_in": "r²SCAN+rVV10", "starting_structure": "a measured one from the Crystallography Open Database"}, "ground_state": {"method": "r²SCAN+rVV10", "program": "our DFT code", "energy_above_hull_meV_per_atom": 0, "magnetic_order": "none"}, "notes_on_the_results": {"notes": ["Part of Sb 5p lies far down, among the s bands, which pull its lower mark down to −11.5 eV, and can pull its centre too, which comes out at −3.66 eV, so neither is given as a value.", "The highest energy at which Ba 5p holds most of the states is −11.63 eV, with no empty range between that and the next filled states."]}, "run_times": {"this_property": ["Our DFT code, r²SCAN+rVV10 single point with density of states, 2 runs (48 atoms, 3×3×3 k-mesh, 175-point k-mesh for the density of states): 2.3 to 2.7 min each on 16 vCPUs (AMD EPYC).", "Of these, the runs added for the analysis of the shells (methods run: r²SCAN+rVV10) used 37 vCPU-minutes.", "Of these, the runs added for the analysis of the band edges (methods run: r²SCAN+rVV10) used 43 vCPU-minutes.", "A calculation may also rest on runs that weren't added for it."]}}